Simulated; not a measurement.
{"material": "an amorphous solid of 15.0% Ga, 25.0% Ge, 60.0% Se by atoms", "nominal_atomic_percent": {"Ga": 15.0, "Ge": 25.0, "Se": 60.0}, "how_its_cells_were_made": "A learned potential (a NEP) cooled 6 melts of about 100 atoms (starting temperature 1200 K) at 0.7 K/ps, under 0.3 GPa, and another, PET-MAD, annealed them. VASP, in r²SCAN+rVV10 without spin, then relaxed each glass's atoms and volume at 0 K. The melts were cooled under a load, which was chosen to bring six trial glasses near their measured densities. So fast a quench leaves more disorder than a real glass has, and the composition may really crystallise or unmix.", "cell": "Number 1 of 6. One cell's values scatter about the glass's.", "atoms_in_the_cell": {"Ga": 14, "Ge": 24, "Se": 58}, "structure": {"method": "A learned potential's quench, last relaxed in r²SCAN+rVV10 by our DFT code.", "cubic_cell_side_angstrom": 13.758, "positions_angstrom": {"Ga": [[4.1, 1.44, 8.01], [7.92, 10.91, 12.58], [9.08, 7.83, 1.49], [10.57, 11.39, 1.16], [13.06, 7.34, 10.99], [12.48, 11.47, 6.9], [13.73, 2.52, 3.36], [12.9, 7.07, 6.12], [1.52, 9.71, 4.41], [8.14, 3.86, 2.66], [5.15, 2.93, 0.05], [11.08, 12.22, 11.01], [5.42, 3.41, 9.87], [12.91, 0.71, 13.37]], "Ge": [[6.34, 10.28, 9.47], [6.31, 0.96, 2.62], [11.58, 4.83, 2.95], [0.96, 0.83, 6.49], [11.2, 6.78, 7.84], [7.22, 13.62, 10.64], [5.23, 8.4, 0.31], [8.79, 4.73, 9.58], [0.38, 4.63, 12.91], [13.37, 7.77, 0.65], [7.79, 5.45, 12.6], [7.21, 13.55, 6.4], [4.06, 9.69, 7.01], [2.91, 11.4, 1.56], [4.89, 7.75, 3.76], [11.33, 3.05, 11.56], [9.2, 6.8, 4.88], [5.38, 6.58, 7.64], [8.62, 0.84, 13.73], [13.0, 0.6, 9.61], [2.19, 7.47, 12.13], [2.41, 0.57, 1.1], [9.64, 12.32, 4.94], [2.54, 6.34, 5.76]], "Se": [[4.28, 8.54, 11.87], [0.09, 9.32, 6.33], [1.98, 6.26, 0.34], [2.88, 7.69, 7.72], [8.06, 8.4, 3.56], [5.16, 6.46, 1.57], [5.05, 1.03, 10.27], [1.88, 2.22, 4.79], [11.3, 2.33, 0.11], [2.18, 7.47, 3.72], [5.01, 10.29, 1.74], [13.45, 12.98, 5.34], [2.46, 13.5, 7.88], [8.32, 12.11, 0.85], [9.66, 5.31, 1.31], [13.06, 11.93, 9.33], [7.19, 3.73, 8.23], [4.72, 5.5, 5.33], [5.99, 0.71, 0.01], [9.44, 10.58, 10.8], [5.76, 3.53, 2.35], [10.69, 0.76, 10.24], [0.58, 5.17, 6.26], [13.23, 2.12, 7.85], [10.3, 10.69, 6.52], [7.54, 8.55, 13.38], [8.83, 1.56, 2.43], [7.61, 12.35, 8.44], [3.45, 13.28, 2.95], [2.5, 12.54, 13.28], [0.85, 10.42, 2.2], [3.45, 3.7, 8.54], [0.13, 0.52, 1.86], [3.97, 10.82, 9.05], [11.57, 2.95, 4.35], [5.39, 4.62, 12.05], [2.76, 2.76, 0.4], [8.26, 6.78, 10.59], [10.88, 9.07, 0.54], [5.54, 1.39, 6.04], [3.32, 11.01, 5.23], [12.22, 12.13, 13.15], [0.44, 9.13, 12.33], [9.4, 0.68, 6.03], [9.02, 7.46, 7.14], [6.21, 8.83, 6.68], [8.42, 4.59, 4.93], [0.59, 1.21, 11.47], [1.29, 6.0, 10.49], [0.01, 4.62, 2.08], [11.7, 8.44, 9.45], [10.96, 4.55, 8.61], [7.31, 11.93, 4.6], [11.28, 12.31, 3.21], [5.87, 11.68, 11.64], [12.04, 6.13, 12.8], [8.79, 3.32, 11.56], [11.52, 7.05, 4.01]]}}, "density": {"method": "The volume that VASP's r²SCAN+rVV10 gave after the learned potential's quench.", "known_error": "It was about 4% under the measured density in 32 chalcogenide glasses and films.", "g_per_cm3": 4.65}, "thermal_conductivity": {"method": "Calculated by the harmonic theory of Allen and Feldman, in r²SCAN+rVV10 without spin, by our plane-wave PAW DFT code. That relaxed the cell's atoms again at its volume, to 0.003 eV/Å, and found its force constants by perturbation theory, at 420 eV and Γ. They were interpolated to 4×4×4 wavevectors, with the long-ranged forces of the Born charges. A mode's diffusivity sums its couplings to the others by the heat flux, and we gave that sum's delta function a Gaussian's standard deviation of 0.46 meV, which is four spacings of the lower half of the modes. The modes have Bose–Einstein statistics, and the structure is frozen at every temperature. Anharmonicity, the long free paths of sound waves, any electrons' heat and a film's interfaces are left out.", "known_error": "It usually reads low, and it failed its check on changes. For about 35 chalcogenide glasses and films at room temperature, it gave a median of about 0.75 of the measured value, and 0.6 to 1.15 for eight in ten. Most bulk selenides read about 0.7, as did Ge₂Sb₂Te₅, the best-measured film, while one laboratory's films and two Te-rich glasses mostly read high. It followed the changes among bulk Ge–Ga–Se glasses, but among like tellurides it did worse than assuming none. Other temperatures are unchecked, and many such glasses soften or crystallise below 600 K.", "at_300_k_w_per_m_k": 0.193, "along_x_y_and_z_at_300_k_w_per_m_k": [0.202, 0.182, 0.195], "by_temperature_w_per_m_k": {"100 K": 0.167, "150 K": 0.181, "200 K": 0.188, "250 K": 0.191, "300 K": 0.193, "400 K": 0.195, "500 K": 0.196, "600 K": 0.196}}, "dielectric_response": {"method": "Perturbation theory in r²SCAN+rVV10 by our DFT code, on one shifted k-point, with the ions' part from the harmonic modes at Γ. One soft mode can dominate that part in a cell.", "known_error": "These weren't checked against measurements, and defect levels in a quenched cell's gap can inflate them. In 99 chalcogenide cells the electronic constant was a median 6% above that of a method in VASP, and the static one 9%.", "electronic_dielectric_constant": 7.7, "static_dielectric_constant": 13.8, "mean_born_charges_e": {"Ga": 2.57, "Ge": 2.44, "Se": -1.63}}, "run_times": ["r²SCAN+rVV10 relaxation, perturbation theory with a field and Allen–Feldman sums in our DFT code (96 atoms): 2,928 s on 16 vCPUs (AMD EPYC)."]}